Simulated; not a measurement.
{"title": "Cl* + H* → HCl(g), at neighbouring atoms of two dimers in one row (Si–Cl and Si–H) on Si(001)-2×1, with one Sn atom in the nearest like top site that isn't bonded to the site", "sort": "recombinative desorption", "process": "epitaxy on Si from the vapour, or its doping, pretreatment or contamination", "equation": "Cl* + H* → HCl(g)", "surface": "Si(001)-2×1, with one Sn atom in the nearest like top site that isn't bonded to the site: rows of dimers, eight to a cell. It is clean but for the reacting site. The site is neighbouring atoms of two dimers in one row (Si and Si), of which the first bears Cl and the second H. In the equation, * marks a group on the surface.", "series": [{"series": "recombinative desorption, as a guest atom changes (reaction: Cl* + H* → HCl(g); crystal: Si; face: (001)-2×1; cover of the other sites: none; at neighbouring atoms of two dimers in one row (Si–Cl and Si–H))", "what_changes": "a guest atom", "here": "with one Sn atom in the nearest like top site that isn't bonded to the site"}, {"series": "recombinative desorption, as the reaction changes (crystal: Si; face: (001)-2×1; cover of the other sites: none; site: neighbouring atoms of two dimers in one row; a guest atom: with one Sn atom in the nearest like top site that isn't bonded to the site)", "what_changes": "the reaction", "here": "Cl* + H* → HCl(g), at neighbouring atoms of two dimers in one row (Si–Cl and Si–H)"}, {"series": "recombinative desorption, as the site changes (reaction: Cl* + H* → HCl(g); crystal: Si; face: (001)-2×1; cover of the other sites: none; a guest atom: with one Sn atom in the nearest like top site that isn't bonded to the site)", "what_changes": "the site", "here": "at neighbouring atoms of two dimers in one row (Si–Cl and Si–H)"}, {"series": "recombinative desorption, as the cover of the other sites changes (reaction: Cl* + H* → HCl(g); crystal: Si; face: (001)-2×1; a guest atom: with one Sn atom in the nearest like top site that isn't bonded to the site; at neighbouring atoms of two dimers in one row (Si–Cl and Si–H))", "what_changes": "the cover of the other sites", "here": "none"}], "method": {"slab": "The slab has 7 atomic layers, and was built at the bulk's r²SCAN+rVV10 lattice constants. Its lowest two layers are held, as is the underside's ending of H. The top's reconstruction and cover were chosen, and weren't tested against others. For this record DFT relaxed all but the 64 held atoms of the slab's 146 (SnSi₁₁₁H₃₃Cl), in a periodic cell of 15.37 by 15.37 Å at 90° (2.36 nm²) that is 22.5 Å high.", "dft": "Plane-wave PAW DFT in our DFT code, with a cutoff of 510 eV (around which the plane waves fade out), the single k-point (0.25, 0.25), Gaussian smearing of 0.02 eV and a dipole correction. Each gas is one molecule in a box, at the same cutoff. Structures were converged on r²SCAN+rVV10's own forces, to 0.03 eV/Å unless a doubt says otherwise, by our optimiser, in which a learned potential only chooses the next point. Each energy is then a single point with a search for lower electronic states, magnetic ones included. The values in HSE06-D3(BJ), rev-vdW-DF2 and RPBE are such single points on r²SCAN+rVV10's structures, and not those methods' own minima or saddles. RPBE has no dispersion term, so can put a state that dispersion binds, as it does a large adsorbed molecule, far too high.", "search": "Paths were searched with the potential PET-MAD (PET-MAD-S 1.6, learned from r²SCAN without spin), with D3(BJ) added. From 1 choice of reacting atoms it relaxed 80 poses with the bonds half made, tried to climb from 1 of them to saddles, and drove the bonds from 10 other starts, and found 10 paths, repeats included. One of the lowest paths was then tried in DFT. Each saddle has a negative curvature in DFT, and was followed down on both sides. A lower path, or another reaction altogether, may exist.", "zero_point_terms": "They are harmonic, from the vibrations of 9 atoms at and around the reacting bonds, with all the others held. Each is for r²SCAN+rVV10's own states, and needn't suit a method whose value is between others."}, "known_errors": ["This sort of step missed our check against measurements. Against 6 measured barriers to the desorption of H₂ from Si, Ge and diamond, and of HCl and HBr from Ge, with zero-point terms added and the lowest of our mechanisms for each, r²SCAN+rVV10 was off by 0.33 eV on average (15% of their mean size), and too high in 4. On the same structures the error was 0.34 eV (15%) in HSE06-D3(BJ), 0.43 eV (19%) in rev-vdW-DF2, 0.49 eV (21%) in RPBE. Of 8 differences over 0.3 eV between those cases, r²SCAN+rVV10 had the right sign in 8, and was off by 0.63 eV (39%) on average. Most of the references rest on desorption peaks with an assumed prefactor, and are uncertain by about 15%. The largest misses, on diamond, are each for one mechanism. ", "In 94 random steps of this kind, a second search with two to four times the tries found a path more than 0.1 eV lower, or one with no barrier, in 6, where barriers averaged 1.0 eV. Six slower ones hadn't ended, and neither search can find a mechanism that wasn't among its routes.", "On our structures, mostly of non-metals, VASP's single points repeated 133 of r²SCAN+rVV10's barriers to 0.008 eV on average (1% of their mean size), and 159 reaction energies to 0.012 eV (1%). A finer k-mesh moved such values by under 0.01 eV on average (under 1%), and by 0.17 eV at most.", "Energies are electronic ones, extrapolated to no smearing, with no zero-point, thermal or entropy terms and no spin–orbit coupling. They hold for this slab and coverage, and the slab's size wasn't varied for this case."], "doubts": ["Some of these results are doubtful; see the notes after them."], "reacting_bonds": {"site_and_mechanism": "the two groups join and leave", "bonds_to_form": ["Cl146–H145"], "bonds_to_break": ["Si15–H145"], "bonds_free_to_break_or_stay": ["Si11–Cl146"]}, "outcome": "One saddle was found on the path. The path's largest rise is from the surface before the step to the products apart.", "values": [{"quantity": "barrier", "definition": "The energy of the saddle less that of the surface before the step.", "eV": {"r²SCAN+rVV10": 2.45, "HSE06-D3(BJ)": 2.3, "rev-vdW-DF2": 2.04, "RPBE": 2.02}, "agreement": "The slab's 3 methods with dispersion span 0.41 eV, or 17% of r²SCAN+rVV10's value.", "zero_point_term_to_add_eV": {"r²SCAN+rVV10": -0.05}}, {"quantity": "reverse barrier", "definition": "The energy of the saddle less that of the path's end.", "eV": {"r²SCAN+rVV10": 0.08, "HSE06-D3(BJ)": 0.1, "rev-vdW-DF2": 0.1, "RPBE": 0.07}, "agreement": "The slab's 3 methods with dispersion span 0.02 eV.", "zero_point_term_to_add_eV": {"r²SCAN+rVV10": 0.0}}, {"quantity": "largest rise", "definition": "Each method's own largest rise from one state to a later one, between the reactants and the products, among the states that it calculated. In r²SCAN+rVV10 it's from the surface before the step to the products apart.", "eV": {"r²SCAN+rVV10": 2.76, "HSE06-D3(BJ)": 2.64, "rev-vdW-DF2": 2.32, "RPBE": 2.02}, "agreement": "The slab's 3 methods with dispersion span 0.44 eV, or 16% of r²SCAN+rVV10's value.", "zero_point_term_to_add_eV": {"r²SCAN+rVV10": -0.08}}, {"quantity": "reaction energy", "definition": "The energy of the products apart less that of the surface before the step. It's negative where the step releases energy. The surface after is the lowest of 3 relaxed forms.", "eV": {"r²SCAN+rVV10": 2.76, "HSE06-D3(BJ)": 2.64, "rev-vdW-DF2": 2.32, "RPBE": 1.98}, "agreement": "The slab's 3 methods with dispersion agree on the sign, and span 0.44 eV, or 16% of r²SCAN+rVV10's value. RPBE, without dispersion, has the same sign as r²SCAN+rVV10.", "zero_point_term_to_add_eV": {"r²SCAN+rVV10": -0.08}}, {"quantity": "reaction energy before anything leaves", "definition": "The energy of the path's end less that of the surface before the step.", "eV": {"r²SCAN+rVV10": 2.37, "HSE06-D3(BJ)": 2.21, "rev-vdW-DF2": 1.93, "RPBE": 1.96}, "agreement": "The slab's 3 methods with dispersion agree on the sign, and span 0.44 eV, or 19% of r²SCAN+rVV10's value. RPBE, without dispersion, has the same sign as r²SCAN+rVV10.", "zero_point_term_to_add_eV": {"r²SCAN+rVV10": -0.06}}, {"quantity": "desorption energy of what leaves", "definition": "The energy of the products apart less that of the path's end. It includes the surface's relaxation afterwards, and no barrier to it was searched for.", "eV": {"r²SCAN+rVV10": 0.39, "HSE06-D3(BJ)": 0.44, "rev-vdW-DF2": 0.39, "RPBE": 0.02}, "agreement": "The slab's 3 methods with dispersion agree on the sign, and span 0.05 eV, or 13% of r²SCAN+rVV10's value.", "zero_point_term_to_add_eV": {"r²SCAN+rVV10": -0.03}}], "rate_constants": {"about": "log₁₀ of rates in s⁻¹ over one saddle at one site, by harmonic transition-state theory. Each takes its method's energies, and r²SCAN+rVV10's quantum vibrations of the atoms that the zero-point terms cover, with those under 50 cm⁻¹ raised to that. The spread is that of the methods with dispersion. It isn't the whole error, since tunnelling, other paths, anharmonic motion and the other atoms' entropy are left out. None is given where a barrier is too low for the theory, or from a molecule that the method binds by under 3kT. They haven't been checked against measurements, and aren't rates of growth or etching.", "tables": [{"of": "From the surface before the step over the saddle. The products lie above this saddle, so the whole step can be far slower.", "rates": [{"celsius": 400, "log10_per_second": {"r²SCAN+rVV10": -3.7, "HSE06-D3(BJ)": -2.6, "rev-vdW-DF2": -0.6, "RPBE": -0.5}, "spread_in_decades": 3.1}, {"celsius": 600, "log10_per_second": {"r²SCAN+rVV10": 0.5, "HSE06-D3(BJ)": 1.3, "rev-vdW-DF2": 2.9, "RPBE": 3.0}, "spread_in_decades": 2.4}, {"celsius": 800, "log10_per_second": {"r²SCAN+rVV10": 3.2, "HSE06-D3(BJ)": 3.9, "rev-vdW-DF2": 5.1, "RPBE": 5.2}, "spread_in_decades": 1.9}, {"celsius": 1000, "log10_per_second": {"r²SCAN+rVV10": 5.0, "HSE06-D3(BJ)": 5.6, "rev-vdW-DF2": 6.6, "RPBE": 6.7}, "spread_in_decades": 1.6}]}, {"of": "Backwards from the path's end over the saddle. The molecule can desorb instead, so this doesn't rank gases by how readily they react.", "rates": [{"celsius": 400, "log10_per_second": {"r²SCAN+rVV10": null, "HSE06-D3(BJ)": 12.1, "rev-vdW-DF2": 12.1, "RPBE": null}}, {"celsius": 600, "log10_per_second": {"r²SCAN+rVV10": null, "HSE06-D3(BJ)": 12.4, "rev-vdW-DF2": 12.3, "RPBE": null}}]}]}, "notes": ["HSE06-D3(BJ)'s values are less sure, since the program warned of the surface before the step, the saddle, the path's end and the surface after the step (dispersion reference change)."], "states": {"about": "All of these are r²SCAN+rVV10's, unless a key names another method. An atom's number is its place in the cell, and a bonded neighbour is any atom within about 1.3 times the sum of the covalent radii, which at a saddle can be a mere contact. Energies count from the surface before the step, with any arriving gas far away. An imaginary wavenumber is from DFT's curvature along a direction that the optimiser's model gave, so its size is a lower limit. Stiff vibrations are the harmonic ones above 1300 cm⁻¹, of the atoms around the reacting bonds alone. Bader's charges are left out where their basins were doubtful, and on a slab with covalent bonds between like atoms, where their signs can mislead. Löwdin's are on another scale, and are too positive by the electrons that their orbitals miss, as their mean shows. Atoms' moments are Hirshfeld's. A slab's gap and edges are those of the whole thin slab at its k-points, surface states and underside included, so they aren't the material's own. Those points omit Γ, so they can overstate even the slab's gap, and serve only to compare states. Where a molecule has no bound empty level, its LUMO is a state of its box. The dipole is the whole cell's, and is positive where its positive end is on top.", "in_order": [{"state": "the surface before the step", "is": "a minimum", "energy_eV": 0.0, "lengths_Å": {"Cl146–H145": 3.85, "Si15–H145": 1.49, "Si11–Cl146": 2.08}, "stiff_vibrations_per_cm": [2176], "bonded_neighbours_Å": {"Si11": "Cl146 2.08, Si27 2.34, Si23 2.34, Si12 2.40", "Si15": "H145 1.49, Si31 2.35, Si27 2.35, Si16 2.39", "H145": "Si15 1.49", "Cl146": "Si11 2.08"}, "loewdin_charges_e": {"Si11": 0.38, "Si15": 0.18, "H145": -0.03, "Cl146": -0.24, "mean of all atoms": 0.04}, "moments_muB": {"cell": 0.0, "Si16": -0.56, "Si12": 0.55}, "gap_eV": {"r²SCAN+rVV10": 0.58, "HSE06-D3(BJ)": 0.94}, "band_edges_from_the_vacuum_eV": {"r²SCAN+rVV10": {"highest_filled": -5.27, "lowest_empty": -4.69}, "HSE06-D3(BJ)": {"highest_filled": -5.41, "lowest_empty": -4.48}}, "dipole_e_Å": -0.28}, {"state": "the path's start", "is": "a minimum", "energy_eV": 0.0, "lengths_Å": {"Cl146–H145": 3.85, "Si15–H145": 1.49, "Si11–Cl146": 2.08}}, {"state": "the saddle", "is": "a saddle", "energy_eV": 2.45, "lengths_Å": {"Cl146–H145": 1.29, "Si15–H145": 3.63, "Si11–Cl146": 2.78}, "angles_deg": {"Si15–H145–Cl146": 110, "Si11–Cl146–H145": 94}, "imaginary_wavenumber_per_cm": 226, "stiff_vibrations_per_cm": [2874], "bonded_neighbours_Å": {"Si11": "Si23 2.32, Si27 2.33, Si12 2.38", "Si15": "Si16 2.35, Si31 2.38, Si27 2.38", "H145": "Cl146 1.29", "Cl146": "H145 1.29"}, "loewdin_charges_e": {"Si11": 0.25, "Si15": -0.17, "H145": 0.28, "Cl146": -0.04, "mean of all atoms": 0.04}, "gap_eV": {"r²SCAN+rVV10": 0.62, "HSE06-D3(BJ)": 1.0}, "dipole_e_Å": -0.13}, {"state": "the path's end", "is": "a minimum", "energy_eV": 2.37, "lengths_Å": {"Cl146–H145": 1.32, "Si15–H145": 4.76, "Si11–Cl146": 2.88}, "stiff_vibrations_per_cm": [2354], "bonded_neighbours_Å": {"Si11": "Si23 2.31, Si27 2.32, Si12 2.39", "Si15": "Si16 2.34, Si31 2.37, Si27 2.38", "H145": "Cl146 1.32", "Cl146": "H145 1.32"}, "loewdin_charges_e": {"Si11": 0.27, "Si15": -0.13, "H145": 0.24, "Cl146": -0.1, "mean of all atoms": 0.04}, "gap_eV": {"r²SCAN+rVV10": 0.59, "HSE06-D3(BJ)": 0.96}, "dipole_e_Å": -0.25}, {"state": "the surface after the step", "is": "a minimum", "bonded_neighbours_Å": {"Si11": "Si23 2.31, Si27 2.31, Si12 2.34", "Si15": "Si16 2.34, Si31 2.38, Si27 2.38"}, "loewdin_charges_e": {"Si11": 0.24, "Si15": -0.12, "mean of all atoms": 0.04}, "gap_eV": {"r²SCAN+rVV10": 0.6, "HSE06-D3(BJ)": 0.98}, "band_edges_from_the_vacuum_eV": {"r²SCAN+rVV10": {"highest_filled": -5.31, "lowest_empty": -4.7}, "HSE06-D3(BJ)": {"highest_filled": -5.47, "lowest_empty": -4.48}}, "dipole_e_Å": -0.27}, {"state": "the leaving gas", "is": "a molecule of HCl", "lengths_Å": {"Cl146–H145": 1.28}, "stiff_vibrations_per_cm": [2975], "bonded_neighbours_Å": {"H145": "Cl146 1.28", "Cl146": "H145 1.28"}, "loewdin_charges_e": {"H145": 0.28, "Cl146": -0.19, "mean of all atoms": 0.05}, "homo_lumo_gap_eV": {"r²SCAN+rVV10": 7.77, "HSE06-D3(BJ)": 8.29}}]}, "structures": {"about": "Positions in Å of the reacting groups and the atoms that hold them, with the vacuum along +z. The slab is periodic in its plane, so two bonded atoms may be printed a cell apart. The minima and saddles are r²SCAN+rVV10's.", "the path's start": "Si11 8.37 7.69 14.93; Si12 10.77 7.69 14.92; Si15 8.43 11.52 15.00; Si16 10.82 11.55 14.92; Si23 7.76 5.73 13.82; Si27 7.78 9.63 13.76; Si31 7.77 13.40 13.76; H145 7.89 11.54 16.39; Cl146 7.64 7.73 16.88", "the saddle": "Si11 8.63 7.71 14.60; Si12 10.91 7.68 15.28; Si15 8.30 11.51 15.27; Si16 10.54 11.52 14.55; Si23 7.77 5.71 13.80; Si27 7.80 9.73 13.77; Si31 7.78 13.31 13.81; H145 6.53 8.70 16.74; Cl146 7.37 7.78 17.08", "the path's end": "Si11 8.57 7.71 14.59; Si12 10.85 7.69 15.30; Si15 8.30 11.51 15.27; Si16 10.52 11.53 14.54; Si23 7.76 5.69 13.79; Si27 7.79 9.74 13.77; Si31 7.78 13.31 13.81; H145 5.61 7.73 16.34; Cl146 6.81 7.75 16.87"}, "notes_on_the_results": {"doubts": ["A further relaxation, which began with an unpaired electron on each lone dangling bond, lowered the surface before the step by 0.15 eV in r²SCAN+rVV10, and the values use that form. The way to it wasn't calculated, and any other state with two such bonds may be too high by about as much.", "At the saddle none of the step's own bonds is clearly forming or breaking: each is either well beyond a bond's length or little changed by the unstable mode, in which H145 moves most. So it's either a very loose saddle or that of another motion on the way, such as a group's turning. Values that rest on it are this path's, and a better path may lie lower."]}, "run_times": ["relaxations with the learned potential PET-MAD and D3(BJ) (146 atoms): 55 s on 8 vCPUs (AMD EPYC).", "r²SCAN+rVV10 relaxation in our DFT code, with the learned potential PET-MAD choosing the steps, 9 runs (144 to 148 atoms): 49 to 452 s each on 16 vCPUs (AMD EPYC, Intel Xeon).", "r²SCAN+rVV10 single point in our DFT code, with a search for lower electronic states, 11 runs (144 to 146 atoms): 213 to 744 s each on 16 vCPUs (AMD EPYC, Intel Xeon).", "search for the step's paths with the learned potential PET-MAD and D3(BJ) (146 atoms): 1,515 s on 16 vCPUs (AMD EPYC).", "r²SCAN+rVV10 search for saddles and their ends in our DFT code, with the learned potential PET-MAD choosing the steps (146 atoms): 11,549 s on 16 vCPUs (Intel Xeon).", "r²SCAN+rVV10 relaxation of a molecule in our DFT code, with the learned potential PET-MAD choosing the steps (2 atoms): 23 s on 8 vCPUs (AMD EPYC).", "r²SCAN+rVV10 single point of a molecule in our DFT code, with a search for lower electronic states (2 atoms): 13 s on 8 vCPUs (AMD EPYC).", "rev-vdW-DF2 single point of a molecule in our DFT code, with a search for lower electronic states (2 atoms): 9 s on 8 vCPUs (AMD EPYC).", "RPBE single point of a molecule in our DFT code, with a search for lower electronic states (2 atoms): 5 s on 8 vCPUs (AMD EPYC).", "HSE06-D3(BJ) single point of a molecule in our DFT code, with a search for lower electronic states (2 atoms): 10 s on 8 vCPUs (AMD EPYC).", "rev-vdW-DF2 single point in our DFT code, with a search for lower electronic states (146 atoms): 335 s on 16 vCPUs (Intel Xeon).", "RPBE single point in our DFT code, with a search for lower electronic states (146 atoms): 93 s on 16 vCPUs (AMD EPYC).", "HSE06-D3(BJ) single point in our DFT code, with a search for lower electronic states (146 atoms): 1,286 s on 16 vCPUs (AMD EPYC 9755).", "rev-vdW-DF2 single points on 3 structures in our DFT code, with a search for lower electronic states (146 atoms): 172 s on 16 vCPUs (AMD EPYC).", "RPBE single points on 3 structures in our DFT code, with a search for lower electronic states (146 atoms): 160 s on 16 vCPUs (AMD EPYC).", "HSE06-D3(BJ) single points on 3 structures in our DFT code, with a search for lower electronic states (146 atoms): 3,809 s on 16 vCPUs (AMD EPYC 9755).", "r²SCAN+rVV10 force constants by finite differences in our DFT code, 4 runs (144 to 146 atoms): 450 to 1,904 s each on 16 vCPUs (AMD EPYC).", "r²SCAN+rVV10 force constants by finite differences in our DFT code (2 atoms): 21 s on 8 vCPUs (AMD EPYC)."]}